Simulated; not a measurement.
{"formula": "CoF3", "space_group": "P4/mbm", "property": "magnetic ground state among collinear orders", "method": {"name": "r²SCAN+U (U = 2.3 eV on Co)", "program": "dft", "known_error": "On oxides and halides with a U in our tests, it told rightly whether a magnet has a net moment or is an antiferromagnet in 158 of 184, missed measured ordered moments by 0.3 μB on average, and gave an order to 10 of 11 that really have none. Its competing phases and elements may have used any of our builds. Put on one zero, their energies agreed within 0.13 meV per atom in nine of ten, but about one magnetic run in fifty ended in another state."}, "notes": ["The moments are spins alone, and a site's is that within a sphere whose radius is about 0.4 of its atom's shortest bond.", "A label such as F2 counts that element's sites, in the structure's order.", "In our tests on five chlorides and bromides, the gap in r²SCAN with a U was up to 1.5 eV too narrow. We have tested no fluoride, whose gap may be several eV too narrow."], "caution": "Some of these results are doubtful; see the notes after them.", "values": {"magnetic_order": "antiferromagnetic", "kind_of_order_is_decided_in_this_method": true, "net_moment_μB_per_formula_unit": 0.0, "site_moments_μB": {"Co": [3.09, -3.09], "F2": [0.07, -0.07]}, "list_of_orders": [{"order": "the ground state's order (spins opposed in all of the Co–Co pairs at 3.82 Å, all at 3.85 Å and none at 5.40 Å)", "energy_meV_per_magnetic_atom": -215}, {"order": "spins opposed in all of the Co–Co pairs at 3.82 Å, none at 3.85 Å and none at 5.40 Å", "energy_meV_per_magnetic_atom": -149}, {"order": "spins opposed in half of the Co–Co pairs at 3.82 Å, all at 3.85 Å and half at 5.40 Å", "energy_meV_per_magnetic_atom": -149}, {"order": "spins opposed in half of the Co–Co pairs at 3.82 Å, all at 3.85 Å and all at 5.40 Å", "energy_meV_per_magnetic_atom": -147}, {"order": "parallel spins", "energy_meV_per_magnetic_atom": 0}]}, "structure": {"cell": {"a": 5.371, "c": 3.83}, "sites": [["Co", "2c", 0, 0.5, 0.5], ["F", "2d", 0, 0.5, 0], ["F", "4h", 0.2424, 0.7424, 0.5]], "relaxed_in": "r²SCAN+U (U = 2.3 eV on Co)", "starting_structure": "a calculated one from the Materials Project"}, "ground_state": {"method": "r²SCAN+U", "program": "dft", "energy_above_hull_meV_per_atom": 18}, "notes_on_the_results": {"notes": ["By their coarse meshes of k-points, the list's energies can be several meV off.", "The crystal lies 18 meV per atom above another structure of this formula, in space group C2/c.", "Spins are opposed in all of the Co–Co pairs at 3.80 Å and in all at 3.83 Å. The pairs that F bridges at over 140° are Co–F–Co at 3.80 Å (180°) and 3.83 Å (180°), all opposed.", "This is the lowest state found from nine collinear starts. The list's distances and energies, per Co, are from rougher runs with fewer k-points, on the structure relaxed from parallel spins. With the two compared states relaxed and with the full k-points, this state lies 219 meV per Co below parallel spins. The list leaves out further states, from −80 up.", "The electrons with a U may settle in several states, and this is the lowest that a search found in this cell."]}}